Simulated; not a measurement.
{"formula": "CaY3Ru", "space_group": "P2_1/m", "property": "Bader charges", "method": {"name": "r²SCAN, with Bader's analysis of the density", "program": "our DFT code", "known_error": "In our tests on over 100 crystals, our DFT code's and VASP's mean charges of an element differed by 0.01 e in the median, and by about 0.3 e at most, in perchlorates, where our DFT code's match a calculation with all the electrons."}, "notes": ["Sites are numbered by element in the order of the structure's list, and are given only where an element's atoms differ by 0.05 e or more.", "A Bader charge is not an oxidation state: in a salt it's usually smaller, and in an alloy it also counts how the atoms share the space.", "Our own script averages the atoms' charges, and gives any maximum of the density on a bond between two like atoms of a non-metal or metalloid to those atoms.", "Electrons between the atoms, as in an electride, count as an atom's unless the density has a maximum there."], "caution": "The crystal's structure or ground state is in some doubt; see the notes after the results.", "values": {"mean_charges_e": {"Ca": 1.02, "Y": 0.63, "Ru": -2.9}, "charges_of_unlike_sites_e": {"Y1": 0.29, "Y2": 0.7, "Y3": 0.89}, "mean_basin_volumes_Å3": {"Ca": 20.8, "Y": 30.2, "Ru": 39.2}}, "structure": {"cell": {"a": 9.043, "b": 3.727, "c": 9.25, "beta": 104.97}, "sites": [["Ca", "2e", 0.0243, 0.25, 0.1849], ["Y", "2e", 0.1981, 0.25, 0.5826], ["Y", "2e", 0.3394, 0.25, 0.9756], ["Y", "2e", 0.5964, 0.25, 0.6687], ["Ru", "2e", 0.5957, 0.25, 0.2384]], "relaxed_in": "r²SCAN", "starting_structure": "a calculated one from the Open Quantum Materials Database"}, "ground_state": {"method": "r²SCAN", "program": "our DFT code", "energy_above_hull_meV_per_atom": 64, "magnetic_order": "ferromagnetic", "kind_of_order_is_decided_in_this_method": false}, "notes_on_the_results": {"notes": ["The remaining notes are on the crystal's structure and ground state.", "The magnetic order is undecided, since a rougher run with opposed spins, which are slight within the atomic spheres, ended near or below parallel spins and wasn't followed up. DFT often gives a metal weak moments that the real one lacks, so this one's may not be real."]}, "run_times": {"this_property": ["Our DFT code, r²SCAN single point with Bader charges (10 atoms, 330 k-points, spin-polarised): 99 s on 16 vCPUs (AMD EPYC)."]}}